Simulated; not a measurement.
{"formula": "La2Au4ZnSn", "space_group": "P-3m1", "property": "orbital make-up of the electronic states", "method": {"name": "r²SCAN, with Löwdin's projections of the states", "program": "our DFT code", "known_error": "In our tests on 61 crystals, our DFT code and VASP agreed within 0.05 eV on a centre and 1 point on a share nine times in ten, but another choice of orbitals often changes a share by 10 to 60% of itself, and typically moves a centre by 0.1 eV, or by 0.3 for an early metal's d and 0.7 for a metal's p."}, "notes": ["Our DFT code projects the states on free atoms' orbitals, made orthogonal by Löwdin's method, and our own script averages over energy, so counts and shares are approximate.", "A shell's centre is the mean energy of the middle 80% of its filled states, over all its element's atoms, and its marks are the means around their 10% and 90% points. Its count includes its share of the bonds, so a formally empty shell has one too.", "In our tests against measurement (in arXiv:1505.05245 and arXiv:2007.11150), r²SCAN put the d states of Zn and Cd 1.6 to 3.2 eV too high.", "Energies are from the Fermi level, and states are counted down to −12 eV, or −17 for La 5d, Zn 3d, Sn 5s and Sn 5p. A shell may have gaps between its marks, so its centre is a mean and needn't be a level. Weight in a distant band can pull a mark far out, and the centre too.", "Densities of states are of both spins, and are converged to about 5%, except beside narrow peaks and in dips. Those at the Fermi level are averaged over about 0.1 eV, so beside a steep edge they take in its tail.", "The rest of the states lies in shells that aren't named, such as most elements' outer s, or in no orbital, as between the atoms. Most metals' empty p shells aren't projected on, so their neighbours' counts and shares take in part of that weight.", "The d shell of La is wide enough to take in part of the neighbours' states, so its weight in the filled states and at the Fermi level can be too high.", "The f shell of La is empty in the free atom, so its count is mixed in from other states, and its weight in the filled states and at the Fermi level depends much on the projection.", "These states are calculated without spin–orbit coupling, which would split Au 5d and Sn 5p."], "structure": {"cell": {"a": 4.721, "c": 9.622}, "sites": [["La", "2d", "1/3", "2/3", 0.2493], ["Au", "2d", "1/3", "2/3", 0.6069], ["Au", "2d", "1/3", "2/3", 0.9275], ["Zn", "1a", 0, 0, 0], ["Sn", "1b", 0, 0, 0.5]], "relaxed_in": "r²SCAN", "starting_structure": "a calculated one from the Open Quantum Materials Database"}, "values": {"filled_shells": {"La 5d": {"electrons_per_atom": 2.3, "centre_eV": -2.75, "lower_mark_eV": -6.2, "upper_mark_eV": -0.2}, "La 4f": {"electrons_per_atom": 0.2, "centre_eV": -2.4, "lower_mark_eV": -5.4, "upper_mark_eV": -0.1}, "Au 5d": {"electrons_per_atom": 9.6, "centre_eV": -4.74, "lower_mark_eV": -5.7, "upper_mark_eV": -3.6}, "Zn 3d": {"electrons_per_atom": 10.0, "centre_eV": -7.47, "lower_mark_eV": -7.6, "upper_mark_eV": -7.0}, "Sn 5s": {"electrons_per_atom": 1.5, "centre_eV": -7.3, "lower_mark_eV": -9.0, "upper_mark_eV": -2.3}, "Sn 5p": {"electrons_per_atom": 3.0, "centre_eV": -2.6, "lower_mark_eV": -5.9, "upper_mark_eV": -0.3}}, "states_at_the_fermi_level_per_eV_per_atom": 0.72, "mean_states_per_eV_per_atom_in_ranges_from_the_fermi_level": {"−1.5 to 0 eV": 0.47, "−0.3 to 0 eV": 0.72, "0 to 0.3 eV": 0.48, "0 to 1.5 eV": 0.4}, "shares_at_the_fermi_level_percent": {"La 5d": 42, "Sn 5p": 15, "Au 5d": 7, "La 4f": 4, "Sn 5s": 1, "the rest": 31}, "states_at_the_fermi_level_per_eV_per_atom_of_its_element": {"La 5d": 1.2, "La 4f": 0.13, "Au 5d": 0.095, "Zn 3d": 0.006, "Sn 5s": 0.049, "Sn 5p": 0.84}}, "ground_state": {"method": "r²SCAN", "program": "our DFT code", "energy_above_hull_meV_per_atom": 59, "magnetic_order": "none"}, "notes_on_the_results": {"notes": ["Within 1.5 eV of the Fermi level the density of states, per eV and atom and averaged over about 0.1 eV, is highest (0.79) at −0.10 eV. It stays above half of that from −0.42 to +0.18 eV. Within 1.5 eV of the Fermi level it is lowest (0.21) at +1.20 eV."]}, "run_times": {"this_property": ["Our DFT code, r²SCAN single point with density of states (8 atoms, 324 k-points, 1,792-point k-mesh for the density of states): 18 s on 16 vCPUs (AMD EPYC)."]}}